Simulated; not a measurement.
{"formula": "C9H6Br2Cl2N4O2", "space_group": "P-1", "property": "spin–orbit splittings at the band edges", "method": {"name": "r²SCAN with spin–orbit coupling", "program": "dft", "known_error": "In our tests on 11 semiconductors with no atom heavier than tellurium, r²SCAN's split-off energies were typically 5% under the measured ones (in Carrier and Wei, arXiv:cond-mat/0403409), while its gaps are usually too narrow, and its spin splittings have had only one test against measurement (Sakano et al., arXiv:1205.3005)."}, "notes": ["The bands, and so the gap, were made self-consistent with spin–orbit coupling, with no atom moved.", "The crystal has an inversion, which with time reversal keeps every level twofold, so no band's spins are split.", "Coordinates of k are in the reciprocal axes of the conventional cell."], "caution": "The crystal's structure or ground state is in some doubt; see the notes after the results.", "structure": {"cell": {"a": 6.832, "b": 8.559, "c": 10.973, "alpha": 99.58, "beta": 99.73, "gamma": 94.57}, "sites": [["C", "2i", -0.0023, 0.1143, 0.3665], ["C", "2i", 0.0861, 0.5393, 0.7594], ["C", "2i", 0.0912, 0.5301, 0.229], ["C", "2i", 0.1443, 0.0271, 0.1847], ["C", "2i", 0.1473, 0.6797, 0.8645], ["C", "2i", 0.1528, 0.4398, 0.1152], ["C", "2i", 0.1497, 0.1316, 0.2995], ["C", "2i", 0.1602, 0.0019, 0.6827], ["C", "2i", 0.1665, 0.0991, 0.8008], ["H", "2i", 0.0067, 0.2264, -0.0124], ["H", "2i", 0.0025, 0.1911, 0.4562], ["H", "2i", 0.2904, 0.9552, 0.0395], ["H", "2i", 0.3198, 0.2883, 0.9344], ["H", "2i", 0.4182, 0.1113, 0.1538], ["H", "2i", 0.4312, 0.2311, 0.8068], ["O", "2i", 0.2953, 0.7755, 0.885], ["O", "2i", 0.3042, 0.4669, 0.0745], ["N", "2i", -0.0013, 0.6811, 0.9358], ["N", "2i", 0.0141, 0.0826, 0.8626], ["N", "2i", 0.2933, 0.035, 0.1192], ["N", "2i", 0.3228, 0.2085, 0.8554], ["Br", "2i", 0.2312, 0.4816, 0.6352], ["Br", "2i", 0.2504, 0.7012, 0.3324], ["Cl", "2i", 0.3507, 0.0286, 0.5998], ["Cl", "2i", 0.3492, 0.2777, 0.3545]], "relaxed_in": "r²SCAN+rVV10", "starting_structure": "a measured one from the Crystallography Open Database"}, "values": {"r²SCAN_gap_without_the_coupling_eV": 0.96, "r²SCAN_gap_with_the_coupling_eV": 0.96, "valence_top_at": "near k = (−0.48, 0.44, 0.46)", "conduction_bottom_at": "zone-boundary point k = (0, 0.5, −0.5)", "valence_spin_splitting_meV": 0, "valence_spin_splitting_coefficient_α_eV_Å": 0, "conduction_spin_splitting_meV": 0, "conduction_spin_splitting_coefficient_α_eV_Å": 0}, "ground_state": {"method": "r²SCAN+rVV10", "program": "dft", "energy_above_hull_meV_per_atom": 217, "magnetic_order": "none"}, "notes_on_the_results": {"notes": ["Without the coupling, neither edge is a threefold level that lies clear of the other bands, so no split-off energy is given.", "The remaining notes are on the crystal's structure and ground state.", "In our tests on crystals of molecules, so narrow a gap in r²SCAN+rVV10 was typically 25 to 40% narrower than HSE06's, which may itself be too narrow."]}, "run_times": {"this_property": ["r²SCAN single point, 2 runs (50 atoms): 8 s (16 k-points) and 37 s (72 k-points) on 16 vCPUs (Intel Xeon).", "r²SCAN single point with band energies, 3 runs (50 atoms, 45 k-points): from 16 s (bands at 15 k-points) to 60 s (bands at 129 k-points) on 16 vCPUs (Intel Xeon), summing to 2.0 min.", "r²SCAN+SOC single point with band energies (50 atoms, 30 k-points, with a search for the band edges over many further k-points): 78 s on 16 vCPUs (Intel Xeon).", "Together these used 65 vCPU-minutes."]}}